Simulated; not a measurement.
{"formula": "K2NaInAs2", "space_group": "Ibam", "property": "Seebeck coefficient against doping and temperature", "of": {"carriers": "holes"}, "method": {"name": "Boltzmann equation at a constant relaxation time, on HSE06's bands with spin–orbit coupling, as our own script fitted them to its levels and r²SCAN's", "program": "The DFT code and BoltzTraP2 26.3.1", "known_error": "In our only tests with gaps over 1 eV in r²SCAN, on three oxides and TiCoSb, whose gaps reach 2.2 eV, it fell short of all 14 measured coefficients, typically by a third."}, "notes": ["BoltzTraP2 interpolated the bands from 105 k-points that symmetry leaves distinct, and misses further points near the edges by about 2 meV.", "Each mass is that of one parabolic band with as many holes and the same conductivity or Seebeck coefficient.", "While one sign of carrier conducts, the coefficient depends on how the relaxation time changes with energy, and not on its length. The second set of values has scattering in proportion to the density of states, which in doped crystals missed measurements by more, nearly always falling short, and sometimes had the wrong sign.", "The highest power factor is sought among the dopings of 10¹⁷ to 10²¹ per cm³ that give the coefficient the carriers' own sign, and leave the Fermi level within 0.5 eV of the gap.", "Doping only moves the Fermi level in the static crystal's bands, which is crude at 10²¹ per cm³. Phonon drag and polarons are left out, and whether the crystal can be so doped or so heated isn't calculated.", "The remaining notes are on the crystal's structure and ground state.", "A real form can lie above another if it is made at high pressure or temperature. DFT can also misrank two forms, as r²SCAN puts rutile above anatase, and hcp Co above bcc.", "The gap in r²SCAN+rVV10 is typically 20 to 30% too narrow, by our tests."], "caution": "Some of these results are doubtful; see the notes after them.", "values": {"net_doping_per_cm3": [1e+18, 1e+19, 1e+20, 1e+21], "seebeck_coefficient_microvolt_per_K": {"300 K": [546, 348, 160, 50], "600 K": [640, 442, 249, 92], "900 K": [697, 501, 305, 129]}, "seebeck_coefficient_with_scattering_by_density_of_states_microvolt_per_K": {"300 K": [504, 306, 116, 6], "600 K": [583, 385, 190, 27], "900 K": [560, 439, 243, 63]}, "seebeck_coefficient_by_axis_microvolt_per_K": {"a": {"300 K": [541, 344, 154, 42], "600 K": [630, 432, 239, 82], "900 K": [687, 490, 295, 119]}, "b": {"300 K": [631, 435, 257, 124], "600 K": [796, 598, 402, 210], "900 K": [803, 647, 449, 248]}, "c": {"300 K": [553, 356, 169, 56], "600 K": [650, 452, 259, 97], "900 K": [705, 508, 312, 132]}}, "conductivity_over_relaxation_time_1e18_per_ohm_m_s": {"300 K": [0.027, 0.27, 2.4, 13], "600 K": [0.018, 0.18, 1.7, 11], "900 K": [0.013, 0.13, 1.2, 9.0]}, "conductivity_over_relaxation_time_by_axis_1e18_per_ohm_m_s": {"a": {"300 K": [0.049, 0.48, 4.2, 20], "600 K": [0.031, 0.31, 2.8, 17], "900 K": [0.021, 0.2, 1.9, 14]}, "b": {"300 K": [0.00023, 0.0023, 0.025, 0.61], "600 K": [0.00043, 0.0043, 0.046, 0.69], "900 K": [0.00064, 0.0062, 0.064, 0.77]}, "c": {"300 K": [0.032, 0.32, 2.9, 19], "600 K": [0.023, 0.23, 2.2, 16], "900 K": [0.017, 0.17, 1.6, 13]}}, "undoped_seebeck_coefficient_microvolt_per_K": {"900 K": -655}, "undoped_seebeck_coefficient_with_scattering_by_density_of_states_microvolt_per_K": {"900 K": -734}, "undoped_seebeck_coefficient_by_axis_microvolt_per_K": {"a": {"900 K": -569}, "b": {"900 K": -796}, "c": {"900 K": -621}}, "undoped_conductivity_over_relaxation_time_1e18_per_ohm_m_s": {"900 K": 0.0016}, "undoped_conductivity_over_relaxation_time_by_axis_1e18_per_ohm_m_s": {"a": {"900 K": 0.0016}, "b": {"900 K": 0.0014}, "c": {"900 K": 0.0017}}, "undoped_carriers_of_each_sign_per_cm3": {"900 K": 9700000000000000.0}, "fermi_level_below_the_valence_band_top_eV": {"300 K": [-0.11, -0.05, 0.02, 0.16], "600 K": [-0.28, -0.16, -0.03, 0.14], "900 K": [-0.48, -0.3, -0.12, 0.1]}, "conductivity_mass_in_electron_masses": {"300 K": [1.0, 1.1, 1.2, 2.1], "600 K": [1.6, 1.6, 1.7, 2.5], "900 K": [2.2, 2.2, 2.3, 3.1]}, "seebeck_mass_in_electron_masses": {"300 K": [1.5, 1.5, 1.5, 1.7], "600 K": [1.6, 1.6, 1.6, 1.6], "900 K": [1.6, 1.6, 1.6, 1.6]}, "highest_power_factor_over_relaxation_time_1e10_W_per_m_K2_s": {"300 K": 6.1, "600 K": 12, "900 K": 16}, "doping_at_that_power_factor_per_cm3": {"300 K": 9e+19, "600 K": 3e+20, "900 K": 5e+20}, "seebeck_coefficient_at_that_power_factor_microvolt_per_K": {"300 K": 169, "600 K": 168, "900 K": 177}, "gap_of_these_bands_eV": 1.37}, "structure": {"cell": {"a": 6.72, "b": 15.215, "c": 6.738}, "sites": [["K", "8j", 0.2385, 0.175, 0], ["Na", "4a", 0, 0, 0.25], ["In", "4b", 0.5, 0, 0.25], ["As", "8j", 0.2192, 0.398, 0]], "relaxed_in": "r²SCAN+rVV10", "starting_structure": "a measured one from the Crystallography Open Database"}, "ground_state": {"method": "r²SCAN+rVV10", "program": "dft", "energy_above_hull_meV_per_atom": 9, "magnetic_order": "none"}, "notes_on_the_results": {"notes": ["The bands are r²SCAN's, corrected by a fit to HSE06's own levels at 36 k-points. Near the edges the fit misses a point that is left out of it by about 3 meV, on average.", "The bands have a gap of 1.37 eV, against a gap of 1.19 eV in r²SCAN with spin–orbit coupling.", "Within 0.3 eV of their top, the valence bands have maxima at Γ (one valley) and at Γ (one valley, 0.14 eV lower).", "At 900 K and light doping, the undoped crystal's own electrons and holes shrink the second set's values, which then hang on the gap.", "The undoped values hang on the gap, and the coefficient above all on the assumption that electrons and holes have the same relaxation time. At 900 K they hold only for a perfect crystal, since a real one's defects can outnumber so few carriers. At 900 K the coefficient can be tens of μV/K off, since the sums count no state over 18 kT from the Fermi level. At 300 and 600 K the gap is too wide for the sums to give them.", "The values without an axis are for grains of all orientations side by side. It can conduct under 5% as well along b as it does at best, so the coefficient there is of little use, and a few carriers of the other sign can set it.", "The remaining notes are on the crystal's structure and ground state.", "The crystal lies 9 meV per atom above another structure of this formula, one built by analogy with a form of K₂LiInAs₂, in space group Cmce."]}, "run_times": {"this_property": ["r²SCAN single point, 2 runs (12 atoms): 11 s (32 k-points) and 16 s (120 k-points) on 4 vCPUs (AMD EPYC).", "r²SCAN single point with band energies (12 atoms, 32 k-points, bands at 61 k-points): 10 s on 16 vCPUs (AMD EPYC).", "r²SCAN single point with band energies (12 atoms, 32 k-points, bands at 15 k-points): 12 s on 4 vCPUs (AMD EPYC).", "r²SCAN+SOC single point with band energies, 6 runs (12 atoms, 32 k-points): from 7 s (bands at 4 k-points) to 20 s (bands at 69 k-points) on 16 vCPUs (AMD EPYC), summing to 85 s.", "Gaussian-process model of a hybrid's correction to the bands, 3 runs: 1 to 2 s each on 4 vCPUs (AMD EPYC), summing to 5 s.", "HSE06+SOC single point with band energies, 3 runs (12 atoms, 16 k-points, light settings): from 70 s (bands at 9 k-points) to 1.8 min (bands at 12 k-points) on 32 vCPUs (AMD EPYC), summing to 4.2 min.", "BoltzTraP2, band interpolation and Boltzmann transport (12 atoms, 8 bands, 105 irreducible k-points): 8 s on 4 vCPUs (AMD EPYC).", "BoltzTraP2, band interpolation and search for valleys (12 atoms, 8 bands, 105 irreducible k-points): 5 s on 4 vCPUs (AMD EPYC).", "Together these used 2.8 vCPU-hours."]}}